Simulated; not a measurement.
{"material": "amorphous Al₅₈Si₂₉B₁₃ oxide", "family": "silicate glasses and oxynitrides", "design": {"base": "Al", "second": "B", "second_percent": 13, "third": "Si", "third_percent": 29, "fourth": null, "fourth_percent": 0, "nitrogen": 0}, "nominal_atomic_percent": {"Al": 21.93, "B": 4.91, "O": 62.19, "Si": 10.96}, "method": "The learned potential PET-MAD-S 1.6 cooled 6 melts of about 100 atoms (starting temperature 3800 to 4400 K) at 100 to 120 K/ps, with its pressure corrected to DFT's, to 45% of their starting temperature, and then to 300 K in a few ps. r²SCAN+rVV10 then relaxed each glass's atoms and volume at 0 K. Springs kept the hot anions from pairing. So fast a quench leaves more disorder than a real glass has, and the composition may really crystallise or unmix. VASP then calculated the cells in r²SCAN+rVV10 at one k-point, without spin. A cell counts as relaxed if no force is over 0.15 eV/Å. A learned potential proposes how the ions follow a strain or a field, and directions in which it slides are pinned. That can leave one cell's modulus a fifth too high. The moduli are Voigt's averages, an upper bound. Neighbours are counted within 1.32 times the cation's usual distance to its three nearest anions, and their means are over the cations. The mean bond length averages each kind of bond's median. The formation energy is from the elements' crystals and molecules, whose runs had their own cutoff and k-meshes, with no correction. The electrons' responses are plain r²SCAN's. The spectrum is of independent electrons on a finer mesh, with the empty bands raised by HSE06's shift. Tauc's line is fitted where α is 30,000 to 200,000 per cm, and no gap is given where it ends well below the cells' lowest transitions. The index is at 633 nm, from ε∞ in a finite field, with that spectrum's dispersion.", "check_against_measurements": {"summary": "Against measurements on dense films and bulk glasses of oxides and oxynitrides, this method's mean error, and its root-mean-square error in a change, were: density 1% low and 5% (45 cases); Young's modulus 18% low and 21% (29 cases); index 1% high and 3% (34 cases); dielectric constant κ 3% low and 37% (76 cases); Tauc gap 13% low and 23% (31 cases, and 1 with no value). Over amorphous materials of all sorts, they were 1% high and 2% for 50 bond lengths, and 1% high and 13% for 53 coordination numbers. No formation energy or thermal conductivity was compared.", "properties": {"density": {"bar": "met", "least_change_taken_as_resolved": "12%"}, "Young's modulus": {"bar": "missed, with an error in a change of 21% (23% among films), against a bar of 11% and 64% for predicting no change", "least_change_taken_as_resolved": "26%"}, "refractive index": {"bar": "missed, with an error in a change of 4.1% among films, against a bar of 3.5% and 19% for predicting no change", "least_change_taken_as_resolved": "7%"}, "dielectric constant κ": {"bar": "missed, with an error in a change of 37% (45% among films), against a bar of 15% and 90% for predicting no change", "least_change_taken_as_resolved": "57%"}, "Tauc gap": {"bar": "missed, with an error in a change of 23%, against a bar of 9% and 39% for predicting no change", "least_change_taken_as_resolved": "26%"}, "mean bond length": {"bar": "missed, with an error in a change of 2.7% among films, against a bar of 2% and 22% for predicting no change", "least_change_taken_as_resolved": "4%"}, "mean coordination number": {"bar": "missed, with an error in a change of 13% (15% among films), against a bar of 10% and 69% for predicting no change", "least_change_taken_as_resolved": "17%"}}}, "density_g_per_cm3": {"mean": 2.699, "standard_error": 0.052, "cells": 6}, "youngs_modulus_gpa": {"mean": 97.712, "standard_error": 3.38, "cells": 5}, "refractive_index": {"mean": 1.581, "standard_error": 0.017, "cells": 4}, "static_dielectric_constant": {"mean": 6.151, "standard_error": 0.385, "cells": 4}, "tauc_gap_ev": {"mean": 6.241, "standard_error": 0.039, "cells": 4}, "mean_coordination": {"mean": 4.171, "standard_error": 0.025, "cells": 6}, "mean_bond_length_angstrom": {"mean": 1.714, "standard_error": 0.003, "cells": 6}, "formation_energy_ev_per_atom": {"mean": -3.012, "standard_error": 0.003, "cells": 6}, "reuss_lower_bound_on_youngs_modulus_gpa": 88.68, "neighbours": {"Al": {"O": {"number": 4.485, "median_distance_angstrom": 1.807}}, "B": {"O": {"number": 3.1, "median_distance_angstrom": 1.385}}, "O": {"Al": {"number": 1.579, "median_distance_angstrom": 1.807}, "B": {"number": 0.248, "median_distance_angstrom": 1.385}, "Si": {"number": 0.709, "median_distance_angstrom": 1.623}}, "Si": {"O": {"number": 4.03, "median_distance_angstrom": 1.623}}}, "spectrum": {"note": "Near and below the gap it includes the defect states that so fast a quench leaves.", "photon_energy_ev": [5.2, 5.7, 6.2, 6.7, 7.2, 7.7, 8.2, 8.7, 9.2], "epsilon_2": [0.0, 0.002, 0.017, 0.064, 0.156, 0.28, 0.436, 0.653, 0.944]}, "notes_on_the_results": {"remarks": ["Cell 4 gave no elastic constants. They came out unstable, which this method's noise can cause.", "HSE06's highest filled and lowest empty levels at Γ, which may be a defect's, lie 5.85, 6.06, 5.92, 5.76 eV apart in the cells. It puts the six levels on each side of the gap 1.16 eV further apart, on average, than r²SCAN does.", "Tauc's line is fitted to the cells' mean r²SCAN spectrum of independent electrons, raised by that much, where α is 30,000 to 200,000 cm⁻¹. α first reaches 10,000 cm⁻¹ at 6.65 eV and 100,000 cm⁻¹ at 8.25 eV.", "The cells' own indices are 1.547, 1.557, 1.604, 1.616, and those cells' mean density is 2.684 g/cm³."]}, "run_times": ["melt and quench on the learned potential PET-MAD-S 1.6 (with VASP's single points, to correct its pressure), 6 runs (98 to 103 atoms): 5,914 to 6,468 s each on 4 vCPUs (AMD EPYC).", "r²SCAN+rVV10 relaxation in VASP, 6 runs (98 to 103 atoms): 187 to 350 s each on 16 vCPUs (AMD EPYC, Intel Xeon).", "r²SCAN response to a field in VASP, 4 runs (98 to 103 atoms): 509 to 1,996 s each on 16 vCPUs (AMD EPYC, Intel Xeon).", "r²SCAN response to a field in VASP (again, by damped steps, as the Born charges had missed their sum rule) (98 atoms): 1,725 s on 16 vCPUs (AMD EPYC).", "r²SCAN+rVV10 force constants in VASP, 4 runs (98 to 103 atoms): 390 to 601 s each on 16 vCPUs (AMD EPYC, Intel Xeon).", "r²SCAN+rVV10 elastic constants in VASP, 5 runs (98 to 103 atoms): 752 to 2,762 s each on 16 vCPUs (AMD EPYC, Intel Xeon).", "HSE06 levels in VASP, 4 runs (98 to 103 atoms): 95 to 127 s each on 16 vCPUs (AMD EPYC, Intel Xeon).", "r²SCAN optical spectrum in VASP, 4 runs (98 to 103 atoms): 348 to 557 s each on 16 vCPUs (AMD EPYC, Intel Xeon).", "r²SCAN+rVV10 elastic constants in VASP, with no result: 677 s on 16 vCPUs (AMD EPYC)."]}